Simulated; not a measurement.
{"formula": "Ba3GdRe2O9", "space_group": "P6_3/mmc", "property": "lattice thermal conductivity", "of": {"temperature_K": 600}, "method": {"name": "the phonons' Boltzmann equation with three-phonon, four-phonon and isotope scattering but none by electrons or spins, and wave-like tunnelling between branches, on forces from r²SCAN", "program": "The DFT code, phono3py 4.13 and FourPhonon 1.3, with our own scripts for the force constants", "known_error": "In our tests near 300 K, some in PBEsol, crystals that were too anharmonic for this method or had imaginary modes came out at 0.3 to 4 times the measured value."}, "notes": ["The crystal is taken as perfectly ordered, and any mixing of its elements on one kind of site, as in a solid solution, would usually lower the conductivity, and greatly if their masses differ widely.", "The forces are those of the antiferromagnetic state that was calculated, at 0 K. Heat that the spins carry is left out, and so is their scattering of phonons. That scattering would lower the lattice's part, above all where the spins are disordered. In r²SCAN the crystal has no gap, or one of under 0.1 eV. Heat that electrons carry, which is most of a good metal's, is left out, and so is their scattering of phonons. In our test, InAs, InSb and black phosphorus, whose calculated gaps are under 0.1 eV, came within 13% of their measured conductivities. Cu, TiC and θ-TaN came within 15% of the lattice's part in published calculations that have that scattering, but W was 4 times as high. Al was about 2 to 3.5 times as high as published even without it. TiN, HfN, TaC and NbC, which were checked for their high values, were 4 to 9 times as high as published lattice parts.", "An element's sites are numbered in the order in which the structure lists them.", "The supercells' electrons are smeared by 0.2 eV, which weakens any anomaly that comes from the Fermi surface.", "Wavevectors q are in the reciprocal axes of the conventional cell.", "The values leave out spin–orbit coupling.", "The remaining notes are on the crystal's structure and ground state.", "Without a U, r²SCAN can turn an insulating oxide or halide with moments into a metal.", "The magnetic orders were compared without spin–orbit coupling, which is strong on Re, and can change which is lowest.", "r²SCAN can give a metal moments that are too large, or that the real one lacks, and can choose the wrong order."], "caution": "Some of these results are doubtful; see the notes after them.", "values": {"conductivity_W_per_m_K": null}, "structure": {"cell": {"a": 5.974, "c": 14.462}, "sites": [["Ba", "2b", 0, 0, 0.25], ["Ba", "4f", "1/3", "2/3", 0.1017], ["Gd", "2a", 0, 0, 0], ["Re", "4f", "1/3", "2/3", 0.6652], ["O", "6h", 0.5054, 0.0108, 0.25], ["O", "12k", 0.1767, 0.3534, 0.5915]], "relaxed_in": "r²SCAN", "starting_structure": "a guess, made by putting other elements into another crystal's structure, and relaxing or resizing it with learned potentials"}, "ground_state": {"method": "r²SCAN", "program": "dft", "energy_above_hull_meV_per_atom": 10, "magnetic_order": "antiferromagnetic"}, "notes_on_the_results": {"notes": ["The conductivity isn't settled, since at 600 K the calculated widths of its phonons are on average 12.6% of their frequencies, and we trust this perturbation theory only up to 8%. Without four-phonon scattering, whose calculated rates are unsure once they are so high, the mean width would be 5.8%. The fitted force constants give no imaginary phonon.", "The solution itself came to 0.99 W/(m K), as a mean over directions. That and the figures below may be far off, and count as no values. In our tests, crystals that were too anharmonic mostly came out at 0.4 to 0.9 times their measured conductivities, but CuI at 4 times. The force constants were fitted to the forces in 44 randomly displaced supercells, without the long-range forces of Born charges, which need a gap.", "By direction, the solution came to 0.97 W/(m K) in the plane of a and b, and 1.02 along c.", "The heat capacity is 2.65 MJ/(m³ K). In displacements as large as classical thermal motion's, the cubic forces are 23% of the harmonic ones. The strongest bonds set that figure, which says little of a loosely held atom. Over all the modes, most of which carry little heat, the phonons' widths are on average 12.6% of their frequencies, and would be 5.8% without four-phonon scattering. Four-phonon collisions make 28% of the scattering of those that carry the heat.", "Half of the heat is carried by phonons below 49 cm⁻¹, and nine tenths below 264, in a spectrum that reaches 794 and whose widest gap runs from 609 to 747. Half is carried by free paths of over 4.9 nm, in modes that hold 0.76% of the heat capacity. Half is carried by phonons that are faster than 2.3 km/s, and half by those that live longer than 2.4 ps. These medians follow whichever modes still carry the heat, so more scattering can raise them.", "By frequency, in steps of 50 cm⁻¹ from zero, the shares of the heat are 52, 24, 8, 3, 3, 3, 2 and 1%, with 4% above 400. By branch, counted from the lowest at each wavevector, the first 6 carry 16, 19, 22, 2, 7 and 0%, and the other 84 together 33%.", "These are the 8 modes with the largest shares of the heat on this mesh of 147 wavevectors, each with its number of equivalent wavevectors, its frequency, speed and lifetime, and their joint share: branch 3 at q = (1/7, 0, 0), ×6, 45 cm⁻¹, 4.5 km/s, 4.2 ps, 11.4%; branch 5 at q = (1/7, 0, 1/3), ×12, 56 cm⁻¹, 3.6 km/s, 2.4 ps, 6.9%; branch 3 at q = (0, 0, 1/3), ×2, 38 cm⁻¹, 4.4 km/s, 7.2 ps, 5.9%; branch 2 at q = (1/7, 0, 0), ×6, 26 cm⁻¹, 2.8 km/s, 4.2 ps, 4.3%; branch 1 at q = (1/7, 0, 0), ×6, 23 cm⁻¹, 2.5 km/s, 5.1 ps, 4.1%; branch 1 at q = (1/7, 0, 1/3), ×12, 31 cm⁻¹, 2.3 km/s, 3.3 ps, 4.0%; branch 2 at q = (1/7, 0, 1/3), ×12, 31 cm⁻¹, 2.5 km/s, 2.5 ps, 3.6%; branch 2 at q = (1/7, 1/7, 1/3), ×12, 45 cm⁻¹, 2.3 km/s, 2.3 ps, 2.1%. The modes nearest Γ also stand for the longer waves that the mesh misses, so their shares, and those of the lowest frequencies, depend on the mesh. The four-phonon rates are sampled at random, so the lifetime and share of a mode that is scattered mostly that way can be far off.", "It would be 29% higher without four-phonon scattering, the same with one isotope of each element, and the same by relaxation times, which treat every collision as resisting the flow. Tunnelling between modes gives 46% of it, or 0.46 W/(m K), which is left out of the shares of the heat above. Our own correction for the longest sound waves, which phono3py's mesh samples poorly, gives 10% of the conductivity. In grains of 100 nm, whose walls scatter every phonon, it is 0.94 W/(m K), or 95% as much. That includes 0.46 W/(m K) of tunnelling, which was calculated again with the walls' scattering added to the modes' widths. Of the heat in those grains, tunnelling aside, half is carried below 56 cm⁻¹ and nine tenths below 281, and the lowest three branches carry 54%. With tunnelling, the conductivity within such a grain is 0.93 W/(m K) along a, 0.93 along b and 0.97 along c. Tunnelling isn't calculated again for the mean values without four-phonon scattering and with one isotope of each element, but is held at 0.46 W/(m K).", "By the fitted force constants, the lowest optical mode at Γ is 33 cm⁻¹, moving the atoms mostly perpendicular to c, with 100% of its kinetic energy on O (63% on O2 and 37% on O1); and the lowest mode of the waves that double the cell, at A, is 31 cm⁻¹, moving the atoms mostly perpendicular to c, with 38% of its kinetic energy on Ba (25% on Ba2 and 13% on Ba1), 32% on Re, 16% on Gd and 15% on O (11% on O2). Under 40 cm⁻¹ the fit can be off by tens of cm⁻¹, and can hide a weak instability. A mode can be low because its atoms are heavy, so these shares needn't show which atom is held most loosely.", "At 600 K its phonons are strongly damped. Heat then also shifts their frequencies, which is left out, and can change the value by a third or more.", "A separate calculation of its harmonic spectrum, by frozen waves, found no imaginary mode at its own wavevectors.", "The remaining notes are on the crystal's structure and ground state.", "The Re ions lie on a symmetry axis and, by a rough count from the net moment, may have their d level partly filled, and no run started from a Jahn–Teller distortion that alternates from ion to ion. So r²SCAN could have missed a gap that needs such a distortion, or an order of the orbitals or charges.", "The ground state's Fermi level lies about 0.2 eV below a gap of about 0.6 eV, with 2 holes between them for every 30 atoms."]}, "run_times": {"this_property": ["Drawing of randomly displaced supercells: 3 s on 4 vCPUs (AMD EPYC).", "r²SCAN single point, 48 runs (spin-polarised): from 60 s (90 atoms, 18 k-points) to 20 min (150 atoms, 36 k-points) on 16 vCPUs, summing to 4.1 h.", "phono3py and FourPhonon, phonon Boltzmann transport with three-phonon scattering and randomly sampled four-phonon processes, after a fit of force constants to given forces (30 atoms, 147 three-phonon q-points): 2.6 min on 16 vCPUs (Intel Xeon).", "Together these used 66 vCPU-hours."]}}